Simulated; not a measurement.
{"formula": "ZrVAs", "space_group": "P2_1/m", "property": "magnetic ground state among collinear orders", "method": {"name": "r²SCAN", "program": "dft", "known_error": "On metals of V to Ni other than oxides and halides in our tests, it told rightly whether a magnet has a net moment or is an antiferromagnet in 82 of 96, made strong magnets' net moments 14% too large on average, and gave moments to 13 of 22 that have no magnetic order. Its competing phases and elements may have used any of our builds. Put on one zero, their energies agreed within 0.13 meV per atom in nine of ten, but about one magnetic run in fifty ended in another state."}, "notes": ["The moments are spins alone, and a site's is that within a sphere whose radius is about 0.4 of its atom's shortest bond.", "A label such as Zr1 counts that element's sites, in the structure's order.", "Plain r²SCAN's moments in the antiferromagnetic metals that we tested were about right where the measured ones are large, but 1 to 2 μB too high where those are about 2 μB or less. Plain r²SCAN also gives moments, small or large, to many metals that have no magnetic order."], "caution": "Some of these results are doubtful; see the notes after them.", "structure": {"cell": {"a": 6.955, "b": 3.596, "c": 12.033, "beta": 89.8}, "sites": [["Zr", "2e", 0.0409, 0.25, 0.3826], ["Zr", "2e", 0.1473, 0.25, 0.0873], ["Zr", "2e", 0.5408, 0.25, 0.2803], ["V", "2e", 0.1291, 0.25, 0.7966], ["V", "2e", 0.5069, 0.25, 0.9176], ["V", "2e", 0.6264, 0.25, 0.5409], ["As", "2e", 0.2559, 0.25, 0.5902], ["As", "2e", 0.7471, 0.25, 0.078], ["As", "2e", 0.7567, 0.25, 0.7491]], "relaxed_in": "r²SCAN", "starting_structure": "a calculated one from the Alexandria database"}, "values": {"magnetic_order": "antiferromagnetic", "kind_of_order_is_decided_in_this_method": true, "net_moment_μB_per_formula_unit": 0.0, "site_moments_μB": {"Zr1": [0.15, -0.15], "Zr2": [0.15, -0.15], "Zr3": [0.13, -0.13], "V1": [1.16, -1.16], "V2": [1.14, -1.14], "V3": [1.2, -1.2], "As2": [0.04, -0.04]}, "list_of_orders": [{"order": "the ground state's order (spins opposed in all of the V2–V2 pairs at 2.59 Å, all of the V3–V3 pairs at 2.63 Å and 2/3 of the V1–V2 pairs at 4.59 Å)", "energy_meV_per_magnetic_atom": -23}, {"order": "spins opposed in all of the V2–V2 pairs at 2.59 Å and 2/3 of the V1–V2 pairs at 4.59 Å (0.8 μB on only 2/3 of the V)", "energy_meV_per_magnetic_atom": -9.5}, {"order": "spins opposed in all of the V3–V3 pairs at 2.63 Å (0.4 to 0.7 μB on only 2/3 of the V)", "energy_meV_per_magnetic_atom": -1.8}, {"order": "no moments", "energy_meV_per_magnetic_atom": 0}]}, "ground_state": {"method": "r²SCAN", "program": "dft", "energy_above_hull_meV_per_atom": 26}, "notes_on_the_results": {"notes": ["By their coarse meshes of k-points, the list's energies can be several meV off.", "The crystal lies 26 meV per atom above another structure of this formula, one from our own calculations in space group I4/mmm.", "Spins are opposed in all of the V2–V2 pairs at 2.68 Å and in all of the V3–V3 pairs at 2.70 Å. The spins form (001) layers 1.0 to 3.1 Å apart, three up and three down. Only some starts reach its moments, and DFT often gives such a metal moments that the real one lacks, so this one's may not be real.", "This is the lowest state found from 15 collinear starts. The list's distances and energies, per V, are from rougher runs with fewer k-points, on the structure relaxed from parallel spins. With the two compared states relaxed and with the full k-points, this state lies 37 meV per V below the state without moments. The list leaves out further states, from −1.4 up."]}}